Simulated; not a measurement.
{"formula": "Ba2FeO4", "space_group": "P2_1/c", "property": "band gap", "method": {"name": "HSE06, without phonons or spin–orbit coupling", "program": "dft", "known_error": "In our tests on 44 magnetic insulators of 3d metals, HSE06 missed the measured gap, mostly an edge of absorption, by 0.7 eV on average, and was usually too wide."}, "notes": ["Whether the gap is direct is judged in the zone of the magnetic cell, which is twice as large as the crystal's primitive cell and folds its bands.", "The remaining notes are on the crystal's structure and ground state.", "A real form can lie above another if it is made at high pressure or temperature. DFT can also misrank two forms, as r²SCAN puts rutile above anatase, and hcp Co above bcc.", "r²SCAN+U can choose the wrong magnetic order, or give one to a crystal that really has none."], "structure": {"cell": {"a": 6.136, "b": 7.672, "c": 11.484, "beta": 118.31}, "sites": [["Ba", "4e", 0.0251, 0.0065, 0.3032], ["Ba", "4e", 0.3213, 0.6536, 0.5782], ["Fe", "4e", 0.3414, 0.2218, 0.5836], ["O", "4e", 0.1294, 0.1871, 0.1324], ["O", "4e", 0.2429, 0.1639, 0.929], ["O", "4e", 0.3114, 0.5056, 0.1016], ["O", "4e", 0.3326, 0.7433, 0.3387]], "relaxed_in": "r²SCAN+U (U = 2.5 eV on Fe)", "starting_structure": "a measured one from the Crystallography Open Database"}, "values": {"band_gap_eV": 2.48, "gap_type": "direct", "least_direct_gap_eV": 2.48, "sizes_of_the_largest_moments_within_atomic_spheres_μB": {"Fe": 2.98, "O": 0.15}}, "ground_state": {"method": "r²SCAN+U", "program": "dft", "energy_above_hull_meV_per_atom": 34, "band_gap_eV": 1.22, "magnetic_order": "antiferromagnetic"}, "notes_on_the_results": {"notes": ["The remaining notes are on the crystal's structure and ground state.", "The crystal lies 34 meV per atom above another structure of this formula, one from our own calculations in space group Cmce."]}, "run_times": {"this_property": ["HSE06 single point with band energies (56 atoms, 9 k-points, bands at 1 k-point, spin-polarised): 90 s on 32 vCPUs (AMD EPYC)."]}}